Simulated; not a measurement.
{"formula": "CsRbBi", "space_group": "R3m", "property": "relaxed structure and formation energy", "method": {"name": "r²SCAN+rVV10", "program": "dft"}, "notes": ["A learned potential took the relaxation's first steps, and DFT finished it. No distortion of lower symmetry was looked for, except any that an order of spins or orbitals brings, so the crystal may be unstable against one.", "The values with spin–orbit coupling rest on a further run, with no atom moved. All the others leave it out.", "The hull is built from a list of measured and predicted phases of these elements, in the same method. Most of those were relaxed by a learned potential and then loosely by DFT, which in a few left the potential's cell as it was.", "Without spin–orbit coupling, which lowers free atoms of Tl, Pb, Bi and Po, the cohesive energy is too high.", "A label such as Cs1 counts that element's sites, in the structure's order.", "The formation energy is relative to bcc Cs, bcc Rb and rhombohedral Bi.", "Our list of phases has no other structure of this formula, so none was compared.", "Without spin–orbit coupling, the gap in r²SCAN+rVV10 of a compound of Pb, Bi or Po can be far wider than the real one, as it is in PbTe and Bi₂Te₃.", "With spin–orbit coupling a gap in r²SCAN+rVV10 is usually too narrow, so it needn't be nearer the real one than the gap without."], "caution": "Some of these results are doubtful; see the notes after them.", "values": {"formation_energy_eV_per_atom": -0.508, "energy_above_hull_meV_per_atom": 23, "cohesive_energy_eV_per_atom": 1.89, "band_gap_eV": 0.18, "gap_is_direct": false, "least_direct_gap_eV": 0.41, "density_g_per_cm3": 4.76, "volume_Å3_per_atom": 49.66, "magnetic_order": "none", "formation_energy_with_spin_orbit_eV_per_atom": -0.507, "band_gap_with_spin_orbit_eV": 0.0, "states_at_fermi_level_with_spin_orbit_per_eV_per_atom": null, "dimensions_of_bonding": 3, "is_polar": true, "nearest_neighbours_Å": {"Bi–Bi": 3.11, "Cs–Bi": 3.65, "Rb–Bi": 3.7, "Cs–Cs": 3.81}, "neighbours": {"Cs1": "4 Bi (1 at 3.65 and 3 at 4.07 Å), 1 Cs at 3.81 Å and 6 Rb (3 at 4.15 and 3 at 4.54 Å)", "Cs2": "1 Cs at 3.81 Å, 6 Bi (3 at 3.82 and 3 at 4.21 Å) and 6 Rb (3 at 3.84 and 3 at 4.59 Å)", "Rb1": "6 Bi (3 at 3.78 and 3 at 4.27 Å), 6 Cs (3 at 3.84 and 3 at 4.54 Å) and 1 Rb at 3.89 Å", "Rb2": "4 Bi (1 at 3.70 and 3 at 4.05 Å), 1 Rb at 3.89 Å and 6 Cs (3 at 4.15 and 3 at 4.59 Å)", "Bi1": "1 Bi at 3.11 Å, 4 Rb (1 at 3.70 and 3 at 3.78 Å) and 6 Cs (3 at 4.07 and 3 at 4.21 Å)", "Bi2": "1 Bi at 3.11 Å, 4 Cs (1 at 3.65 and 3 at 3.82 Å) and 6 Rb (3 at 4.05 and 3 at 4.27 Å)"}, "lowest_mixture_of_other_formulas": [{"formula": "CsRb2Bi", "space_group": "Fm-3m", "share_of_atoms": 0.667, "formation_energy_eV_per_atom": -0.526, "structure_is_from": "the Materials Project"}, {"formula": "CsBi", "space_group": "P2_1/c", "share_of_atoms": 0.333, "formation_energy_eV_per_atom": -0.541, "structure_is_from": "the Materials Project"}], "energy_above_that_mixture_meV_per_atom": 23}, "structure": {"cell": {"a": 6.359, "c": 25.525}, "sites": [["Cs", "3a", 0, 0, 0], ["Cs", "3a", 0, 0, 0.1492], ["Rb", "3a", 0, 0, 0.4381], ["Rb", "3a", 0, 0, 0.5905], ["Bi", "3a", 0, 0, 0.7354], ["Bi", "3a", 0, 0, 0.8572]], "relaxed_in": "r²SCAN+rVV10", "before_relaxation": {"source": "a calculated one from the Alexandria database", "space_group": "R3m", "cell": {"a": 6.517, "c": 26.029}, "sites": [["Cs", "3a", 0, 0, 0], ["Cs", "3a", 0, 0, 0.1542], ["Rb", "3a", 0, 0, 0.4305], ["Rb", "3a", 0, 0, 0.5875], ["Bi", "3a", 0, 0, 0.7352], ["Bi", "3a", 0, 0, 0.8567]]}}, "notes_on_the_results": {"notes": ["With a gap as narrow as this crystal's, r²SCAN+rVV10 can put the wrong valley lowest, as it does in Ge.", "No moments survive from a start with parallel spins.", "The band gap is indirect, from Γ to the zone-boundary point k = (0, 0, 1.5). The least direct gap lies at the zone-boundary point k = (0, 0, 1.5). Here k is in the reciprocal axes of the conventional cell.", "With spin–orbit coupling it has no gap, as the valence and conduction bands overlap by at least 0.18 eV.", "No value is given for the states at the Fermi level with spin–orbit coupling, since the states vary too steeply with energy there for an average to describe them."], "on_the_method": {"known_error": "On compounds with a large volume per atom in our tests, it missed measured formation enthalpies by 0.06 eV per atom and volumes by 1.7% on average. Its competing phases and elements may have used any of our builds. Put on one zero, their energies agreed within 0.13 meV per atom in nine of ten, but about one magnetic run in fifty ended in another state."}}, "run_times": {"relaxation_and_ground_state": ["The learned potential PET-MAD, first guess at the structure, which DFT may not use (6 atoms): 11 s on 4 vCPUs (AMD EPYC).", "r²SCAN+rVV10 single point, 4 runs (6 atoms): from 9 s (49 k-points, light settings) to 18 s (49 k-points) on 4 vCPUs (Intel Xeon), summing to 57 s.", "r²SCAN+rVV10 relaxation, 2 runs (6 atoms): 10 s (108 k-points, 6 steps) and 13 s (196 k-points, 2 steps) on 16 vCPUs (Intel Xeon).", "r²SCAN+rVV10 single point with band energies, 2 runs (6 atoms, 108 k-points): 33 s (bands at 42 k-points) and 45 s (bands at 68 k-points) on 4 vCPUs (Intel Xeon).", "r²SCAN+rVV10+SOC single point with band energies (6 atoms, 49 k-points, bands at 10 k-points): 10 s on 16 vCPUs (Intel Xeon).", "r²SCAN+rVV10+SOC single point with density of states (6 atoms, 108 k-points, 864-point k-mesh for the density of states): 28 s on 16 vCPUs (Intel Xeon).", "Together these used 26 vCPU-minutes."]}}